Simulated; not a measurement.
{"formula": "Y3Ni6Zn5", "space_group": "Immm", "property": "electric field gradients and quadrupole couplings", "method": {"name": "r²SCAN", "program": "our DFT code", "known_error": "In our tests on 74 crystals, 83 quadrupole couplings of various elements lay typically 10% from the measured ones, and within 25% four times in five, though small ones can be far off."}, "notes": ["The gradients are for atoms at rest. Vzz is the tensor's principal value of largest size. A coupling is the size of eQVzz/h, for the isotope's tabulated quadrupole moment Q (Stone, IAEA, INDC(NDS)-0833, 2021). A site's number counts its element's sites in the structure's order."], "caution": "Some of these results are doubtful; see the notes after them.", "structure": {"cell": {"a": 4.121, "b": 8.745, "c": 12.042}, "sites": [["Y", "2a", 0, 0, 0], ["Y", "4i", 0, 0, 0.3187], ["Ni", "4h", 0, 0.2101, 0.5], ["Ni", "8l", 0, 0.2738, 0.1099], ["Zn", "2d", 0.5, 0, 0.5], ["Zn", "8l", 0, 0.3422, 0.318]], "relaxed_in": "r²SCAN", "starting_structure": "a calculated one from the Alexandria database"}, "values": {"sites": {"Y1": {"Vzz_1e21_V_per_m2": -8.32, "asymmetry": 0.68}, "Y2": {"Vzz_1e21_V_per_m2": 2.96, "asymmetry": 0.02}, "Ni1": {"Vzz_1e21_V_per_m2": 2.12, "asymmetry": 0.56, "isotope": "61Ni", "quadrupole_coupling_size_MHz": 8.32, "highest_NQR_line_MHz": 4.37}, "Ni2": {"Vzz_1e21_V_per_m2": 3.42, "asymmetry": 0.39, "isotope": "61Ni", "quadrupole_coupling_size_MHz": 13.4, "highest_NQR_line_MHz": 6.86}, "Zn1": {"Vzz_1e21_V_per_m2": -5.36, "asymmetry": 0.65, "Vzz_axis": "along b", "isotope": "67Zn", "quadrupole_coupling_size_MHz": 15.8, "highest_NQR_line_MHz": 4.44}, "Zn2": {"Vzz_1e21_V_per_m2": 3.5, "asymmetry": 0.72, "Vzz_axis": "at 82° to its shortest bond (to Ni)", "isotope": "67Zn", "quadrupole_coupling_size_MHz": 10.3, "highest_NQR_line_MHz": 2.86}}}, "ground_state": {"method": "r²SCAN", "program": "our DFT code", "energy_above_hull_meV_per_atom": 29, "magnetic_order": "none"}, "notes_on_the_results": {"notes": ["The gradient at Ni1 and Ni2 is less sure than the known error says. In our repeats of gradients over 0.3 × 10²¹ V/m² that passed our other checks, our DFT code's and VASP's sizes differed by over a quarter at 17 of 48 sites of Ni and 12 of 44 of Ir, against 4% of all others.", "At Y1, Y2, Ni1 and Ni2, a coarser mesh of k-points may change the gradient by up to a quarter, or by 0.04 × 10²¹ V/m² where it is small."]}, "run_times": {"this_property": ["Our DFT code, r²SCAN single point with electric field gradients, 2 runs (14 atoms): 15 s (384 k-points) and 37 s (864 k-points) on 16 vCPUs (AMD EPYC)."]}}